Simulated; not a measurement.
{"formula": "Ba2PdGaAl6", "space_group": "R-3m", "property": "optical response and colour of a metal", "method": {"name": "r²SCAN", "program": "dft", "known_error": "In our tests on 21 metals, its reflectance near 633 nm missed the measured one by 4 percentage points in the median, but by 19 to 28 in copper, TiN and AuAl₂, and in an earlier test by 38 in VN."}, "notes": ["The spectrum is that of independent particles, without local fields or spin–orbit coupling. The free electrons' damping isn't calculated, but taken as 0.1 eV. The transitions between bands are smeared by 0.1 eV, and their lifetimes, which would smooth peaks and dips, are left out.", "A reflectance is a flat surface's at normal incidence, and the colour is that of its mirror reflection in daylight. They and ε are means over polarisations. The film is free-standing and has that mean ε, and the sunlight is AM1.5G. The sphere is far smaller than the wavelength, and a value for a range is a mean over photon energy.", "The lowest plasmon is taken as the first energy at which ε₁ rises through zero with an ε₂ under 2, or under 5 if that zero is sharp. The strongest peak of energy loss can lie far higher. Over 8 eV ε₁ often grazes zero, so the plasmon can be many eV wide, and another zero could have counted. Its energy hasn't been tested against measurement."], "structure": {"cell": {"a": 6.621, "c": 18.742}, "sites": [["Ba", "6c", 0, 0, 0.2036], ["Pd", "3a", 0, 0, 0], ["Ga", "3b", 0, 0, 0.5], ["Al", "18h", 0.1313, 0.8687, 0.6215]], "relaxed_in": "r²SCAN", "starting_structure": "a calculated one from the Alexandria database"}, "values": {"unscreened_plasma_energy_of_free_electrons_eV": 3.66, "least_unscreened_plasma_energy_over_polarisations_eV": 3.29, "polarisation_of_plasmon_and_onset": "along c", "lowest_plasmon_eV": 11.71, "interband_onset_eV": null, "reflectance_percent": {"450 nm": 63, "550 nm": 60, "633 nm": 55, "650 nm": 54}, "permittivity_at_633_nm": {"ε1": 7.5, "ε2": 27}, "interband_ε2": {"0.5 eV": 40, "0.75 eV": 36, "1 eV": 24, "1.25 eV": 21, "1.5 eV": 25, "2 eV": 28, "3 eV": 17, "5 eV": 3.7}, "colour_CIELAB": {"L*": 82, "a*": -2, "b*": -3, "C*": 4}, "sunlight_absorbed_by_an_opaque_piece_percent": 42, "daylight_through_a_10_nm_film_percent": 15, "width_of_hyperbolic_range_eV": 0.0, "absorption_of_a_small_sphere_in_water_um2_per_um3": {"400 to 700 nm": 11, "700 to 1350 nm": 5.2}, "mean_interband_ε2_from_800_to_2500_nm": 28}, "ground_state": {"method": "r²SCAN", "program": "dft", "energy_above_hull_meV_per_atom": 80, "magnetic_order": "none"}, "notes_on_the_results": {"notes": ["The free electrons' plasma energy is 3.66 eV (3.3 across c and 4.3 along c). The plasmon is given for light polarised along c, where the crystal conducts best. That polarisation's ε₁ first rises through zero at 1.04 eV, but with an ε₂ of 17 that is too damped to count as a plasmon. The lowest zero that is sharp, or has little loss, is the plasmon at 11.71 eV.", "Up to 8 eV, the mean ε₂ of the transitions between bands has a local peak of 30 at 2.2 eV. For light polarised along c, the ε₂ of the transitions between bands is already over 1 at 0.3 eV, the lowest energy that is looked at, so no onset is given. A clear window, in which it stays under 1 just above the plasmon, is looked for only where the plasmon lies under 5 eV.", "At 633 nm, depending on the polarisation, it reflects 54% across c and 57% along c, a contrast of 3 points.", "The absorption of a small sphere of it in water has no strong, clear peak between 0.5 and 5 eV, but rises to 137 μm² per μm³ by 5 eV. The sphere's plasmon needs ε₁ near −3.5 and a small ε₂.", "From 2.13 eV to 2.31 eV, ε₁ is negative for one polarisation and positive for another, and that is the widest of several such stretches. But to count as hyperbolic it has to be larger in size than ε₂ in both, and no such range is 0.05 eV wide. Within that stretch it comes nearest at 2.18 eV, where ε is 3.2 + 29i across c and −3.5 + 32i along c.", "The remaining notes are on the crystal's structure and ground state.", "The crystal's relaxation began in space group C2/m with 10 atoms in the primitive cell, and ended within 0.03 Å of the higher symmetry of space group R-3m."]}, "run_times": {"this_property": ["r²SCAN single point with independent-particle optics (10 atoms, 288 k-points, 118 bands, k·p interpolation between the k-points): 46 s on 16 vCPUs (AMD EPYC)."]}}